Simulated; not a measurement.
{"formula": "Sr18La2MgRu9O40", "space_group": "C2/m", "property": "relaxed structure and formation energy", "method": {"name": "r²SCAN", "program": "dft", "known_error": "On oxides and halides in our tests, it missed measured formation enthalpies by 0.07 eV per atom and volumes by 1% on average. Its competing phases and elements may have used any of our builds. Put on one zero, their energies agreed within 0.13 meV per atom in nine of ten, but about one magnetic run in fifty ended in another state."}, "notes": ["The hull is built from a list of measured and predicted phases of these elements, in the same method. Most of those were relaxed by a learned potential and then loosely by DFT, which in a few left the potential's cell as it was.", "In our tests the cohesive energies of 22 transition metals missed by 0.4 eV per atom on average, and a compound carries its elements' errors in proportion.", "The states at the Fermi level are averaged over about 0.1 eV.", "A label such as Sr1 counts that element's sites, in the structure's order.", "Our list of phases has no other structure of this formula, so none was compared.", "The relaxed crystal is itself among the listed phases, one from the Materials Project.", "Without a U, r²SCAN can turn an insulating oxide or halide with moments into a metal.", "The calculation leaves out spin–orbit coupling, which is strong on Ru, and can change or remove the moments, and with them the order and any gap.", "r²SCAN can give a metal moments that are too large, or that the real one lacks, and can choose the wrong order."], "caution": "Some of these results are doubtful; see the notes after them.", "values": {"formation_energy_eV_per_atom": -2.457, "energy_above_hull_meV_per_atom": 16, "cohesive_energy_eV_per_atom": 5.49, "band_gap_eV": 0.0, "states_at_fermi_level_per_eV_per_atom": 0.2, "unenhanced_sommerfeld_coefficient_mJ_per_K2_per_mol_of_atoms": 0.46, "density_g_per_cm3": 5.94, "volume_Å3_per_atom": 13.69, "magnetic_order": "ferromagnetic", "kind_of_order_is_decided_in_this_method": false, "net_moment_μB_per_formula_unit": 18.0, "dimensions_of_bonding": 3, "is_polar": false, "nearest_neighbours_Å": {"Mg–O": 1.94, "Ru–O": 1.94, "Sr–O": 2.34, "La–O": 2.5}, "neighbours": {"Sr1, Sr2, Sr3, Sr4, Sr6, Sr7, Sr8 and Sr9": "9 O at 2.44 to 2.76 Å", "Sr5": "9 O (1 at 2.34 and 8 at 2.67 to 2.77 Å)", "La": "9 O at 2.50 to 2.90 Å", "Mg": "6 O (4 at 1.94 and 2 at 2.16 Å) [MgO₆ octahedron, uneven bonds]", "Ru1, Ru2, Ru3, Ru4 and Ru5": "6 O at 1.94 to 2.08 Å [RuO₆ octahedron]", "O1": "2 Mg at 1.94 Å (180° apart) and 4 La (2 at 2.57 and 2 at 2.63 Å)", "O2, O13, O14, O15 and O16": "2 Ru at 1.94 Å (179 to 180° apart) and 4 Sr at 2.67 to 2.69 Å", "O3, O4, O5, O6, O8, O9, O10 and O11": "1 Ru at 2.05 Å and 5 Sr (1 at 2.44 and 4 at 2.76 Å)", "O7": "1 Mg at 2.16 Å, 1 Sr at 2.34 Å and 4 La (1 at 2.66, 2 at 2.79 and 1 at 2.90 Å)", "O12": "1 Ru at 2.08 Å, 1 La at 2.50 Å and 4 Sr (3 at 2.76 and 1 at 2.77 Å)"}, "shortest_distances_of_other_pairs_Å": {"La–Mg": 3.2, "Sr–Ru": 3.29, "La–La": 3.46, "Sr–Sr": 3.67, "Sr–La": 3.87, "Mg–Mg": 3.89, "Ru–Ru": 3.89}, "lowest_mixture_of_other_formulas": [{"formula": "Sr2RuO4", "space_group": "Cmce", "share_of_atoms": 0.58, "formation_energy_eV_per_atom": -2.356, "structure_is_by_analogy": true}, {"formula": "Sr10MgRu4O20", "space_group": "I4/m", "share_of_atoms": 0.3, "formation_energy_eV_per_atom": -2.473, "structure_is_by_analogy": true}, {"formula": "La2O3", "space_group": "P-3m1", "share_of_atoms": 0.057, "formation_energy_eV_per_atom": -3.683, "structure_is_from": "the Materials Project"}, {"formula": "SrLaMgRuO6", "space_group": "Pc", "share_of_atoms": 0.057, "formation_energy_eV_per_atom": -2.689, "structure_is_from": "the Materials Project"}, {"formula": "Ru", "share_of_atoms": 0.006}], "energy_above_that_mixture_meV_per_atom": 16}, "structure": {"cell": {"a": 5.5, "b": 5.5, "c": 63.363, "beta": 90.02}, "sites": [["Sr", "4i", 0.0017, 0, 0.8712], ["Sr", "4i", 0.0001, 0, 0.5292], ["Sr", "4i", 0.001, 0, 0.7295], ["Sr", "4i", -0.0007, 0, 0.329], ["Sr", "4i", 0.0019, 0, 0.9291], ["Sr", "4i", 0.4994, 0, 0.3707], ["Sr", "4i", 0.5003, 0, 0.5709], ["Sr", "4i", 0.5012, 0, 0.7711], ["Sr", "4i", 0.4986, 0, 0.1704], ["La", "4i", 0.4899, 0, 0.0273], ["Mg", "2a", 0, 0, 0], ["Ru", "2d", 0, 0.5, 0.5], ["Ru", "4i", 0.0004, 0, 0.6001], ["Ru", "4i", -0.0013, 0, 0.1997], ["Ru", "4i", 0.5008, 0, 0.7002], ["Ru", "4i", 0.5017, 0, 0.9004], ["O", "4e", 0.25, 0.25, 0], ["O", "4f", 0.25, 0.25, 0.5], ["O", "4i", -0.0011, 0, 0.2321], ["O", "4i", -0.0006, 0, 0.3675], ["O", "4i", 0.0003, 0, 0.5677], ["O", "4i", -0.0014, 0, 0.1673], ["O", "4i", 0.012, 0, 0.034], ["O", "4i", 0.501, 0, 0.7326], ["O", "4i", 0.5016, 0, 0.8681], ["O", "4i", 0.4993, 0, 0.3322], ["O", "4i", 0.5001, 0, 0.5324], ["O", "4i", 0.5013, 0, 0.9332], ["O", "8j", 0.2519, 0.2502, 0.9002], ["O", "8j", 0.2513, 0.25, 0.8003], ["O", "8j", 0.2496, 0.25, 0.3999], ["O", "8j", 0.2508, 0.25, 0.7002]], "relaxed_in": "r²SCAN", "before_relaxation": {"source": "a calculated one from the Materials Project", "space_group": "C2/m", "cell": {"a": 5.598, "b": 5.594, "c": 63.483, "beta": 90.12}, "sites": [["Sr", "4i", 0.0008, 0, 0.8711], ["Sr", "4i", 0.0021, 0, 0.5289], ["Sr", "4i", 0.0022, 0, 0.7288], ["Sr", "4i", 0.003, 0, 0.329], ["Sr", "4i", 0.0054, 0, 0.9286], ["Sr", "4i", 0.498, 0, 0.3712], ["Sr", "4i", 0.4982, 0, 0.5711], ["Sr", "4i", 0.4976, 0, 0.771], ["Sr", "4i", 0.4994, 0, 0.171], ["La", "4i", 0.4675, 0, 0.0274], ["Mg", "2a", 0, 0, 0], ["Ru", "2d", 0, 0.5, 0.5], ["Ru", "4i", 0, 0, 0.6], ["Ru", "4i", 0.0009, 0, 0.2002], ["Ru", "4i", 0.4997, 0, 0.6999], ["Ru", "4i", 0.4997, 0, 0.9002], ["O", "4e", 0.25, 0.25, 0], ["O", "4f", 0.25, 0.25, 0.5], ["O", "4i", 0.0003, 0, 0.2326], ["O", "4i", 0.0004, 0, 0.3676], ["O", "4i", 0.0004, 0, 0.5675], ["O", "4i", 0.0008, 0, 0.1676], ["O", "4i", 0.0384, 0, 0.0344], ["O", "4i", 0.4983, 0, 0.7323], ["O", "4i", 0.4983, 0, 0.8676], ["O", "4i", 0.499, 0, 0.3326], ["O", "4i", 0.4994, 0, 0.5325], ["O", "4i", 0.4996, 0, 0.9331], ["O", "8j", 0.2484, 0.2491, 0.8998], ["O", "8j", 0.2489, 0.2501, 0.7999], ["O", "8j", 0.25, 0.2499, 0.4], ["O", "8j", 0.2497, 0.2501, 0.6998]]}}, "notes_on_the_results": {"notes": ["DFT reaches this structure both by itself and after a learned potential has taken the relaxation's first steps. No distortion of lower symmetry was looked for, except any that an order of spins or orbitals brings, so the crystal may be unstable against one.", "Through its 9 O, each Sr shares faces with 5 Sr and 4 Ru, edges with 0 to 4 Sr and 0 to 4 La, and corners with 8 Sr, 0 to 1 Mg and 0 to 1 Ru. Through its 9 O, La shares faces with 5 La and 4 Mg, edges with 4 Sr, and corners with 8 La and 1 Ru. Through its 6 O, Mg shares faces with 8 La, and corners with 2 Sr and 4 Mg (Mg–O–Mg 180°). Through their 6 O, Ru1 to Ru4 each share faces with 8 Sr, and corners with 2 Sr and 4 Ru (Ru–O–Ru 180°). Through its 6 O, Ru5 shares faces with 8 Sr, and corners with 1 Sr, 1 La and 4 Ru (Ru–O–Ru 179°).", "The formation energy is relative to fcc Sr (ferromagnetic in r²SCAN, unlike the real metal; the moments lower that metal by about 8 meV per Sr atom), double hcp La, hcp Mg, hcp Ru and O₂ molecules.", "The magnetic order is undecided, since the lowest states are too close to rank with confidence."]}, "run_times": {"relaxation_and_ground_state": ["The learned potential PET-MAD, first guess at the structure, which DFT may not use (70 atoms): 28 s on 4 vCPUs (AMD EPYC).", "r²SCAN single point, 72 runs: from 27 s (70 atoms, 60 k-points, light settings) to 6.1 min (140 atoms, 30 k-points, spin-polarised, light settings) on 16 vCPUs, summing to 2.4 h.", "r²SCAN relaxation, 8 runs (70 atoms): from 2.0 min (49 k-points, spin-polarised, 6 steps) to 7.0 min (270 k-points, spin-polarised, 5 steps) on 16 vCPUs (AMD EPYC), summing to 36 min.", "r²SCAN relaxation, 3 runs (spin-polarised): from 9.9 min (140 atoms, 135 k-points, 4 steps) to 14 min (70 atoms, 270 k-points, 4 steps) on 32 vCPUs (Intel Xeon), summing to 37 min.", "r²SCAN single point with band energies, 2 runs (70 atoms, 270 k-points, spin-polarised): 4.1 min (bands at 20 k-points) and 5.8 min (bands at 79 k-points) on 16 vCPUs (AMD EPYC).", "Together these used 71 vCPU-hours."]}}